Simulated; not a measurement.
{"formula": "C10H6Br6HgN2", "space_group": "C2/m", "property": "band gap", "method": {"name": "HSE06, without phonons or spin–orbit coupling, but for the values that name the coupling", "program": "dft", "known_error": "In our tests on 150 semiconductors to which it gave 1 to 4 eV, HSE06 missed the measured gap by 0.3 eV on average, and was up to about 1 eV too narrow in ionic ones."}, "notes": ["The change that spin–orbit coupling makes to the gap is from HSE06 made self-consistent with it.", "Coordinates of k are in the reciprocal axes of the conventional cell."], "structure": {"cell": {"a": 20.134, "b": 20.606, "c": 3.912, "beta": 100.02}, "sites": [["Hg", "2a", 0, 0, 0], ["Hg", "2b", 0, 0.5, 0], ["C", "4g", 0, 0.2463, 0], ["C", "4i", 0.2503, 0, 0.88], ["C", "8j", 0.0537, 0.3488, 0.1653], ["C", "8j", 0.0548, 0.2815, 0.1687], ["C", "8j", 0.1548, 0.0563, 0.0324], ["C", "8j", 0.218, 0.0574, 0.9361], ["N", "4g", 0, 0.3809, 0], ["N", "4i", 0.1244, 0, 0.0737], ["H", "4g", 0, 0.1938, 0], ["H", "4i", 0.2987, 0, 0.7945], ["H", "8j", 0.0955, 0.3776, 0.2967], ["H", "8j", 0.1278, 0.1004, 0.0712], ["Br", "4h", 0, 0.0959, 0.5], ["Br", "4i", 0.3994, 0, 0.4221], ["Br", "8j", 0.1316, 0.2376, 0.406], ["Br", "8j", 0.2399, 0.3626, 0.1288]], "relaxed_in": "r²SCAN+rVV10", "starting_structure": "a measured one from the Crystallography Open Database"}, "values": {"band_gap_eV": 3.57, "gap_type": "direct", "valence_top_at": "zone-boundary point k = (0, 1, 0)", "conduction_bottom_at": "zone-boundary point k = (0, 1, 0)", "least_direct_gap_eV": 3.57, "band_gap_with_spin_orbit_eV": 3.54, "least_direct_gap_with_spin_orbit_eV": 3.54}, "ground_state": {"method": "r²SCAN+rVV10", "program": "dft", "energy_above_hull_meV_per_atom": 281, "band_gap_eV": 2.8, "band_gap_with_spin_orbit_eV": 2.76, "magnetic_order": "none"}, "notes_on_the_results": {"notes": ["The remaining notes are on the crystal's structure and ground state.", "Its volume ends 6% smaller than in the measured structure from which it began. The calculation leaves out thermal and zero-point expansion.", "The crystal's relaxation began in space group P-1 with 50 atoms in the primitive cell, and ended within 0.03 Å of the higher symmetry of space group C2/m."]}, "run_times": {"this_property": ["HSE06 single point with band energies, 2 runs (50 atoms): 28 s (6 k-points, bands at 2 k-points) and 33 s (10 k-points, bands at 8 k-points) on 32 vCPUs (AMD EPYC).", "HSE06+SOC single point with band energies (50 atoms, 6 k-points, bands at 2 k-points): 2.5 min on 32 vCPUs (AMD EPYC).", "Together these used 1.9 vCPU-hours."]}}